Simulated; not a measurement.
{"formula": "MgCdGe2As4", "space_group": "I-4", "property": "piezoelectric response", "method": {"name": "r²SCAN+rVV10, from the Berry phases and stresses of strained cells, the Born charges and the vibrations at Γ, at 0 K, with the response to a field in r²SCAN", "program": "dft", "known_error": "In our tests of r²SCAN on three crystals like wurtzite, d₃₃ was 2 to 20% from the measured one, and a soft crystal's coefficients, or those whose electrons' and atoms' parts largely cancel, can be much further off."}, "notes": ["The coefficients are the independent ones of one domain, in Voigt's notation, with x along a and y in the plane of a and b. e is for a held strain, and d for a free crystal."], "caution": "Some of these results are doubtful; see the notes after them.", "values": {"largest_longitudinal_e_C_per_m2": 0.07, "largest_longitudinal_d_pC_per_N": 1.0, "largest_shear_d_pC_per_N": 2.3, "size_of_hydrostatic_d_pC_per_N": 0.0, "largest_longitudinal_g_mV_m_per_N": 8.4, "largest_thickness_coupling_k2_percent": 0.0, "largest_shear_thickness_coupling_k2_percent": 0.2, "largest_clamped_film_e31f_C_per_m2": 0.11, "largest_harvesting_figure_GPa": 0.1, "e_C_per_m2": {"e14": 0.08, "e15": 0.03, "e31": 0.05, "e36": -0.01}, "d_pC_per_N": {"d14": 2.0, "d15": 0.8, "d31": 1.1, "d36": -0.3}, "elastic_constants_GPa": {"C11": 93.8, "C12": 48.0, "C13": 50.9, "C33": 79.2, "C44": 41.5, "C66": 37.3, "C16": -1.0}}, "structure": {"cell": {"a": 5.949, "c": 11.142}, "sites": [["Mg", "2a", 0, 0, 0], ["Cd", "2c", 0, 0.5, 0.25], ["Ge", "2b", 0, 0, 0.5], ["Ge", "2d", 0, 0.5, 0.75], ["As", "8g", 0.2232, 0.2532, 0.6232]], "relaxed_in": "r²SCAN+rVV10", "starting_structure": "a calculated one from the Open Quantum Materials Database"}, "ground_state": {"method": "r²SCAN+rVV10", "program": "dft", "energy_above_hull_meV_per_atom": 6, "magnetic_order": "none"}, "notes_on_the_results": {"notes": ["The longitudinal e is largest in size along (x, y, z) = (0.74, 0.35, 0.58), at +0.07 C/m². Of that, −0.49 comes from the electrons with the atoms held, and +0.56 from the atoms' shifts.", "A plate's most nearly longitudinal thickness vibration has a coupling k² of under 0.1%, however the plate is cut. A shear thickness vibration's k² is up to 0.2%, with the normal along (x, y, z) = (0.83, 0.56, 0.00). Its motion is along (x, y, z) = (0.00, 0.00, 1.00), with an e of 0.09 C/m² in size and a stiffness at zero field of 41.5 GPa. The static permittivity along that normal is 13.7.", "In a film that its substrate holds in the plane, the transverse coefficient e₃₁,f, which is the charge on its faces for a stretch in the plane, is up to 0.11 C/m² in size, with the film's normal along (x, y, z) = (−0.16, 0.79, 0.59). With that normal, e₃₁,f is +0.11 C/m² for a stretch along (x, y, z) = (0.76, −0.28, 0.58), against 0.00 for one across that. Of the +0.11, −0.25 comes from the electrons with the atoms held, and +0.36 from the atoms' shifts, to which the vibration at 299 cm⁻¹ (67% Mg and 27% As, by kinetic energy) gives +0.23. The harvesting figure e₃₁,f²/ε is up to 0.1 GPa, with the normal along (x, y, z) = (−0.16, 0.80, 0.58), where the film's relative permittivity is 13.8.", "In size, the largest longitudinal d is 1.0 pC/N, along (x, y, z) = (−0.30, 0.76, 0.58). The largest voltage coefficient g of a plate with electrodes on its faces, which is d over the free crystal's permittivity, both along its normal, is 8.4 mV m/N, along (x, y, z) = (−0.30, 0.76, 0.58). The largest shear coefficient of any cut is 2.3 pC/N in size, with the field along c, and the shear in the plane normal to the field. The crystal isn't polar, so an equal pressure on all sides gives no polarisation.", "No total e here reaches 0.1 C/m², and two programs' values can differ by 0.02 C/m², so e and the figures that follow from it are rough.", "The remaining notes are on the crystal's structure and ground state.", "At its size, the gap in r²SCAN+rVV10 is typically 20 to 40% too narrow, by our tests, and can be under half the real one."]}, "run_times": {"this_property": ["r²SCAN+rVV10 finite-difference Γ-point phonons with their ground state (8 atoms, 200 k-points): 8.7 min on 4 vCPUs (Intel Xeon 6975P-C).", "r²SCAN DFPT permittivity and Born charges with their ground state (8 atoms, 200 k-points, further k-points of its own for the field's response): 5.0 min on 4 vCPUs (Intel Xeon 6975P-C).", "r²SCAN+rVV10 single point with Berry-phase polarisation (8 atoms, 8×8×8 k-mesh): 1.7 min on 16 vCPUs (Intel Xeon).", "r²SCAN+rVV10 single point with Berry-phase polarisation, 4 runs (8 atoms, 8×8×8 k-mesh): 2.2 to 8.2 min each on 4 vCPUs, summing to 16 min.", "Together these used 2.5 vCPU-hours."]}}